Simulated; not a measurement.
{"formula": "NH6AsO4", "space_group": "I-42d", "property": "the electronic and static permittivities, Born charges and optical vibrations at Γ", "method": {"name": "the dielectric response, starting from the crystal as relaxed in HSE06+D3", "program": "our DFT code", "run_in": "HSE06+D3", "as_run": ["Our DFT code calculated the response to a field and the vibrations at Γ by perturbation theory in HSE06+D3, for the relaxed crystal. The force constants come from a coarser k-mesh than usual, and are corrected by the change that r²SCAN shows between the two."], "by_quantity": ["birefringence: HSE06+D3, of the electrons alone, at long wavelengths; in size", "refractive index: HSE06+D3, of the electrons alone, at long wavelengths"], "in_general": "Perturbation theory gives the electronic permittivity and, except in most magnets, the Born charges. Where it can't take the ground state's functional, another stands in. Harmonic vibrations give the ions' part. Against measurements, r²SCAN's electronic permittivity was typically 5% off (HSE06's 2%), at worst 31% high or 66% low, and the top frequency 3%. Across 120 crystals, r²SCAN's static permittivity was typically 4% off below 20, and 21% above. Our DFT code gives the electrons' response and force constants. A repeat uses VASP. Our own scripts take slopes where runs give only forces or Berry phases, impose symmetry and sum rules, find the modes, and apply Gonze and Lee's formulas.", "caveats": ["In the real crystal, the H of each of the shortest hydrogen bonds lies in one of two places at random. Here it lies midway between them."]}, "notes": ["Our DFT code calculated the response to a field and the vibrations at Γ by perturbation theory in HSE06+D3, for the relaxed crystal. The force constants come from a coarser k-mesh than usual, and are corrected by the change that r²SCAN shows between the two."], "caution": "Some of these results are doubtful; see the notes after them.", "structure": {"cell": {"a": 7.508, "c": 7.863}, "sites": [["N", "4a", 0, 0, 0], ["H", "8d", 0.3428, 0.25, 0.125], ["H", "16e", 0.0199, 0.6116, 0.3236], ["As", "4b", 0, 0, 0.5], ["O", "16e", 0.0908, 0.6622, 0.8699]], "relaxed_in": "HSE06+D3", "starting_structure": "a calculated one from the Materials Project"}, "values": {"electronic_permittivity": 2.39, "static_permittivity": null, "refractive_index": 1.547, "birefringence": 0.084, "lowest_optical_vibration_at_Γ_in_cm⁻¹": -758, "highest_vibration_at_Γ_without_the_longitudinal_shift_in_cm⁻¹": 3312, "highest_vibration_at_Γ_with_the_longitudinal_shift_in_cm⁻¹": 3362}, "notes_on_the_results": {"notes": ["Electronic permittivity ε∞, with the ions held: 2.48 in the plane of a and b and 2.22 along c, with a mean of 2.39. Well below the gap and above the vibrations, the mean gives a refractive index of 1.547, and the birefringence is 0.084, with the lower index for a field along c.", "Born charges in e, as means over directions: N −0.74, H1 +1.09 (principal values +0.19, +0.20 and +2.86), H2 +0.52 (principal values +0.22, +0.28 and +1.07), As +3.18, O −1.68 (principal values −2.58, −1.56 and −0.90).", "The static permittivity is too unsure to count as a result. A vibration at Γ is imaginary, at 758i cm⁻¹, so in HSE06+D3 the crystal would distort, unless zero-point motion or heat holds it. The ions' response holds only at a minimum. Moving the atoms along the vibration at 758i cm⁻¹ would lower the space group to Cc or C2, or further, depending on how its components are combined. From the electrons and the real vibrations alone, the static permittivity would be 7.95 in the plane of a and b and 4.42 along c, with a mean of 6.77.", "Optical vibrations at Γ, without the longitudinal shift, run from 758i to 3312 cm⁻¹, and number 69. Other imaginary ones lie at 757i cm⁻¹. The lowest one's kinetic energy is 77% H, 12% O and 10% As, and the highest one's 91% H. With the field that a long polar wave brings, the highest frequency in any direction is 3362 cm⁻¹.", "By site, the lowest vibration's kinetic energy is 75% H1, 12% O and 10% As."], "on_the_method": {"caveats": ["The static permittivity is too unsure to count as a result. A vibration at Γ is imaginary, at 758i cm⁻¹, so in HSE06+D3 the crystal would distort, unless zero-point motion or heat holds it.", "Other imaginary ones lie at 757i cm⁻¹."]}}, "run_times": {"this_calculation": ["Our DFT code, HSE06+D3 DFPT Γ-point phonons with their ground state (24 atoms, 3×3×3 k-mesh): 15 min on 16 vCPUs (AMD EPYC).", "Our DFT code, r²SCAN DFPT Γ-point phonons with their ground state, 2 runs (24 atoms): 86 s (45 k-points) and 2.1 min (3×3×3 k-mesh) on 16 vCPUs (AMD EPYC).", "Our DFT code, HSE06 single point (24 atoms, 16 k-points): 12 s on 16 vCPUs (AMD EPYC).", "Our DFT code, HSE06 DFPT permittivity and Born charges with their ground state (24 atoms, 16 k-points): 95 s on 16 vCPUs (AMD EPYC).", "Together these used 5.3 vCPU-hours."]}}